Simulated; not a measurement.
{"material": "amorphous SiO₂/largely crystalline HfO₂ with an oxide layer of 75% Ca and 25% W", "family": "dipole layers between amorphous silica and largely crystalline hafnia", "design": {"dopant": "W", "codopant": "Ca", "share": 75}, "added_cations_1e14_per_cm2": {"Ca": 5.44, "W": 1.81}, "method": "Learned potentials made this structure. NEP89 quenched the two films, and PET-MAD relaxed them, and then, with every mass set to 25 u, melted the middle of the stack at 5000 K, held it at 3200 K for 4.5 ps, cooled it to 1400 K in 9 ps and then to 100 K, and relaxed it. r²SCAN at 500 eV (PAW, Γ point, dipole correction) then relaxed it for up to 12 steps, towards 0.12 eV/Å. Atoms tagged 0 stayed where the potentials put them, and those tagged 2 moved as one body. The undoped stacks' and crystalline oxides' values were calculated beforehand in the DFT code, with the same PAW files. A threshold shift is the vacuum step of a blank, which is the same stack with a layer of HfO₂, less this stack's.", "check_against_measurements": "This method missed its check: for six elements, differences between mean shifts were 0.32 V off, where 0.25 was allowed and predicting no change gives 0.44. That supports a large change's direction, and not its size. The other quantities are unchecked. No measured shift was compared for Ca. No measured shift was compared for W.", "limits": "There is no silicon channel, gate metal or fixed charge, and the layer was put at the interface by hand. The potentials have no explicit long-range electrostatics. PET-MAD's energies favour large dipoles more than r²SCAN's do, so it probably exaggerates differences between layers. The slab's free faces can set its gap. The melt's height is fixed by an assumed volume for each oxide, which the added thickness mostly repeats.", "note": "This is one small glass. Its step scatters from glass to glass by 0.6 to 1.2 V, depending on the layer, so only the mean of many is a prediction. A state's shares are as the DFT code divides it among the atoms, and another division would give other shares.", "zero_of_the_shifts": "The blank only adds HfO₂ to HfO₂, which should shift nothing, yet its vacuum step lies 0.26 ± 0.05 V from that of the stack with no layer, for an unknown cause. So the zero of these shifts is unsure by about that much, and those from the blank were mostly more negative than the measured ones.", "threshold_shift_of_all_cells_V": {"mean": -0.67, "standard_error": 0.084, "cells": 128, "mean_from_the_stack_with_no_layer": -0.406}, "r2SCAN": {"vacuum_step_hafnia_less_silica_eV": -1.627, "slab_gap_eV": 2.857, "highest_filled_state_shares": {"O": 0.94, "Si": 0.06, "Hf": 0.0, "Ca": 0.0, "W": 0.0}, "lowest_empty_state_shares": {"O": 0.39, "Si": 0.01, "Hf": 0.04, "Ca": 0.01, "W": 0.55}, "threshold_shift_V": 0.009, "largest_force_left_eV_per_angstrom": 0.104, "dopants": {"Ca": {"effective_coordination_number": 4.17, "oxygen_bond_angstrom": 2.315, "share_of_its_oxygens_on_Si": 0.38, "share_of_its_oxygens_on_Hf": 0.62}, "W": {"effective_coordination_number": 4.95, "oxygen_bond_angstrom": 1.872, "share_of_its_oxygens_on_Si": 0.25, "share_of_its_oxygens_on_Hf": 0.58}}, "Si_O_Si_bridges": 42, "oxygens_on_one_Si": 12, "O_O_bonds": 0}, "structure_from_the_learned_potentials": {"cell_angstrom": [10.5, 10.5, 30.0], "elements": "O O O O O O Si Si O Si Si O Si Si O O O Si O O O O O Si O Si O O O O O O Si O O Si Si Si O Si O O O O Si O O O Si O O Si Si Si O Si O O O Si O Si O O O Si O O O Si O O O Hf O Hf O O Hf O O O O O Hf Hf O O O O O O Hf O Hf O O O O Hf O O O O O O Hf Hf Hf Hf O O Hf O O O Hf Hf O O O Hf O O O Hf Hf Hf O Hf O O O Hf Hf O O Hf O O O O O Hf O O O O Ca O Ca O W Ca O W O Ca O O Ca Ca O O", "tags": "01001011010111000000111110000110010111011001010100001110001000111111111121122112221212221211211211112221111212112222212221212222212112111211211111111111111111111111", "positions_angstrom": [[6.141, 8.973, 7.788], [9.137, 4.792, 13.477], [9.391, 1.949, 9.548], [10.166, 5.298, 6.742], [0.965, 7.886, 10.456], [6.963, 2.756, 8.901], [8.354, 3.216, 9.653], [9.782, 0.974, 13.003], [1.742, 6.793, 5.97], [0.1, 7.254, 11.752], [8.683, 5.002, 7.348], [8.921, 0.635, 11.652], [9.547, 4.532, 11.938], [4.764, 0.458, 9.426], [5.403, 3.307, 6.943], [3.148, 7.397, 8.147], [1.824, 9.548, 8.471], [3.17, 6.574, 6.742], [3.683, 3.306, 8.921], [4.172, 9.455, 9.537], [4.797, 1.045, 8.044], [2.368, 3.046, 13.734], [9.82, 5.938, 11.212], [3.995, 2.859, 10.454], [1.243, 6.939, 12.832], [0.199, 6.823, 6.492], [8.494, 9.266, 7.064], [4.538, 7.1, 6.014], [6.724, 8.22, 5.493], [2.583, 2.591, 11.157], [0.439, 3.708, 11.984], [7.877, 6.436, 7.127], [0.592, 8.653, 9.058], [4.716, 1.365, 10.722], [10.077, 9.801, 9.542], [9.053, 0.437, 10.04], [8.546, 8.577, 13.554], [5.555, 9.098, 13.815], [7.638, 0.006, 9.302], [6.299, 6.61, 12.741], [4.268, 10.086, 13.792], [3.407, 5.007, 6.994], [8.854, 4.558, 8.922], [9.483, 8.342, 12.197], [5.357, 8.448, 6.431], [7.655, 7.173, 13.369], [4.016, 9.436, 6.773], [4.969, 3.956, 11.079], [8.147, 7.855, 6.282], [7.968, 3.675, 6.663], [6.979, 1.038, 6.955], [7.304, 10.127, 7.776], [1.573, 2.65, 12.385], [5.097, 5.486, 10.454], [7.121, 9.569, 13.741], [4.506, 4.257, 7.909], [0.11, 7.644, 7.894], [5.345, 5.358, 8.823], [5.291, 7.969, 12.648], [3.329, 9.028, 8.222], [9.567, 7.525, 5.514], [6.842, 2.643, 7.291], [8.376, 3.657, 11.216], [7.725, 3.628, 15.379], [3.636, 4.238, 15.751], [3.531, 2.861, 14.868], [3.807, 6.313, 10.798], [8.896, 0.042, 16.329], [6.424, 6.088, 11.215], [9.209, 3.723, 14.705], [1.535, 8.742, 14.953], [0.851, 1.192, 12.589], [10.323, 3.592, 24.505], [2.885, 10.2, 15.331], [8.344, 5.41, 18.565], [10.321, 10.282, 22.98], [5.071, 9.164, 22.693], [6.88, 5.225, 20.823], [5.146, 6.389, 20.375], [5.07, 6.442, 22.493], [5.072, 3.912, 22.683], [6.819, 3.593, 24.503], [5.903, 3.29, 17.25], [8.571, 9.167, 22.687], [5.052, 1.334, 20.426], [6.821, 5.031, 22.974], [10.324, 6.398, 24.445], [10.319, 1.149, 24.457], [6.846, 0.078, 20.885], [1.57, 9.162, 22.688], [3.345, 2.364, 19.857], [8.351, 2.602, 18.446], [1.57, 7.69, 24.077], [3.347, 10.428, 20.849], [5.778, 4.322, 15.353], [8.572, 3.917, 22.691], [8.646, 10.472, 18.997], [9.596, 10.1, 13.854], [5.118, 5.054, 18.966], [3.271, 9.481, 18.97], [5.079, 1.191, 22.496], [8.571, 6.444, 22.491], [3.318, 8.838, 24.507], [6.742, 7.739, 20.477], [3.295, 5.624, 20.872], [9.374, 2.222, 13.973], [6.863, 4.022, 18.876], [1.571, 2.443, 24.082], [8.593, 6.533, 20.346], [5.07, 7.691, 24.08], [10.202, 5.207, 20.817], [9.28, 8.071, 15.001], [10.323, 5.029, 22.974], [3.322, 6.396, 24.449], [1.576, 6.439, 22.491], [10.319, 8.839, 24.504], [3.321, 10.276, 22.979], [6.977, 9.277, 19.225], [6.82, 6.399, 24.448], [6.821, 8.84, 24.506], [8.572, 1.197, 22.496], [10.422, 9.141, 19.312], [1.573, 3.91, 22.687], [0.965, 0.549, 15.681], [3.322, 3.59, 24.504], [3.322, 5.028, 22.974], [8.57, 7.694, 24.076], [5.073, 2.445, 24.078], [3.324, 1.148, 24.448], [8.639, 1.515, 20.232], [1.567, 1.19, 22.499], [0.138, 8.679, 17.268], [3.263, 1.606, 15.831], [6.821, 10.282, 22.981], [1.588, 1.402, 20.392], [10.304, 7.674, 20.647], [3.647, 9.374, 16.958], [8.572, 2.444, 24.082], [1.895, 8.106, 19.435], [1.567, 0.132, 18.822], [6.826, 1.15, 24.456], [10.387, 0.034, 20.867], [5.184, 0.006, 18.937], [1.427, 6.267, 20.278], [5.064, 2.762, 14.328], [6.654, 2.553, 20.291], [3.332, 6.776, 16.506], [1.52, 5.165, 18.65], [8.161, 7.118, 16.85], [8.667, 8.013, 18.865], [7.372, 1.656, 16.594], [4.541, 7.739, 18.837], [4.874, 7.559, 16.854], [1.365, 6.442, 15.045], [5.717, 5.546, 13.785], [10.319, 9.659, 15.768], [10.267, 4.269, 15.791], [10.188, 3.975, 18.177], [6.502, 8.629, 17.379], [5.99, 6.123, 16.605], [3.404, 4.02, 18.056], [3.066, 7.97, 11.754], [10.484, 2.465, 20.002], [5.256, 8.25, 15.181]]}, "structure_after_r2SCAN": {"cell_angstrom": [10.5, 10.5, 30.0], "elements": "O O O O O O Si Si O Si Si O Si Si O O O Si O O O O O Si O Si O O O O O O Si O O Si Si Si O Si O O O O Si O O O Si O O Si Si Si O Si O O O Si O Si O O O Si O O O Si O O O Hf O Hf O O Hf O O O O O Hf Hf O O O O O O Hf O Hf O O O O Hf O O O O O O Hf Hf Hf Hf O O Hf O O O Hf Hf O O O Hf O O O Hf Hf Hf O Hf O O O Hf Hf O O Hf O O O O O Hf O O O O Ca O Ca O W Ca O W O Ca O O Ca Ca O O", "tags": "01001011010111000000111110000110010111011001010100001110001000111111111121122112221212221211211211112221111212112222212221212222212112111211211111111111111111111111", "positions_angstrom": [[6.141, 8.973, 7.788], [9.044, 4.792, 13.484], [9.391, 1.949, 9.548], [10.166, 5.298, 6.742], [0.916, 7.873, 10.46], [6.963, 2.756, 8.901], [8.35, 3.214, 9.65], [9.686, 0.98, 12.99], [1.742, 6.793, 5.97], [0.025, 7.257, 11.753], [8.683, 5.002, 7.348], [8.846, 0.629, 11.635], [9.472, 4.541, 11.949], [4.708, 0.476, 9.428], [5.403, 3.307, 6.943], [3.148, 7.397, 8.147], [1.824, 9.548, 8.471], [3.17, 6.574, 6.742], [3.683, 3.306, 8.921], [4.172, 9.455, 9.537], [4.779, 1.04, 8.038], [2.286, 3.013, 13.71], [9.733, 5.948, 11.223], [3.936, 2.867, 10.463], [1.17, 6.928, 12.826], [0.199, 6.823, 6.492], [8.494, 9.266, 7.064], [4.538, 7.1, 6.014], [6.724, 8.22, 5.493], [2.503, 2.594, 11.127], [0.374, 3.732, 11.992], [7.877, 6.436, 7.127], [0.592, 8.653, 9.058], [4.655, 1.373, 10.725], [10.077, 9.801, 9.542], [9.045, 0.436, 10.031], [8.434, 8.588, 13.532], [5.427, 9.09, 13.787], [7.638, 0.006, 9.302], [6.209, 6.608, 12.727], [4.126, 10.064, 13.755], [3.407, 5.007, 6.994], [8.854, 4.558, 8.922], [9.417, 8.351, 12.2], [5.357, 8.448, 6.431], [7.565, 7.18, 13.337], [4.016, 9.436, 6.773], [4.911, 3.956, 11.096], [8.147, 7.855, 6.282], [7.968, 3.675, 6.663], [6.979, 1.038, 6.955], [7.304, 10.127, 7.776], [1.491, 2.647, 12.359], [5.047, 5.472, 10.446], [6.994, 9.563, 13.713], [4.506, 4.257, 7.909], [0.11, 7.644, 7.894], [5.345, 5.358, 8.823], [5.187, 7.951, 12.626], [3.329, 9.028, 8.222], [9.567, 7.525, 5.514], [6.842, 2.643, 7.291], [8.327, 3.649, 11.212], [7.592, 3.604, 15.356], [3.516, 4.22, 15.719], [3.429, 2.829, 14.856], [3.742, 6.278, 10.772], [8.775, 0.064, 16.322], [6.361, 6.081, 11.21], [9.085, 3.708, 14.702], [1.382, 8.733, 14.948], [0.753, 1.196, 12.564], [10.103, 3.585, 24.489], [2.735, 10.182, 15.295], [8.141, 5.405, 18.552], [10.102, 10.275, 22.963], [4.852, 9.157, 22.676], [6.666, 5.207, 20.803], [4.926, 6.362, 20.35], [4.851, 6.435, 22.477], [4.852, 3.905, 22.667], [6.6, 3.586, 24.486], [5.75, 3.285, 17.231], [8.352, 9.16, 22.671], [4.835, 1.31, 20.41], [6.602, 5.024, 22.957], [10.104, 6.391, 24.429], [10.1, 1.142, 24.44], [6.631, 0.059, 20.874], [1.351, 9.155, 22.672], [3.132, 2.333, 19.829], [8.156, 2.597, 18.461], [1.351, 7.683, 24.06], [3.136, 10.402, 20.827], [5.655, 4.314, 15.334], [8.353, 3.91, 22.674], [8.428, 10.466, 18.977], [9.476, 10.113, 13.846], [4.902, 5.021, 18.955], [3.06, 9.462, 18.937], [4.859, 1.184, 22.479], [8.352, 6.438, 22.474], [3.099, 8.831, 24.491], [6.52, 7.715, 20.458], [3.083, 5.606, 20.861], [9.27, 2.226, 13.95], [6.667, 4.01, 18.876], [1.352, 2.436, 24.065], [8.382, 6.521, 20.335], [4.851, 7.684, 24.063], [9.988, 5.193, 20.792], [9.127, 8.091, 14.994], [10.104, 5.022, 22.957], [3.102, 6.389, 24.432], [1.356, 6.432, 22.474], [10.1, 8.833, 24.488], [3.102, 10.27, 22.962], [6.765, 9.263, 19.228], [6.601, 6.392, 24.432], [6.602, 8.834, 24.489], [8.353, 1.19, 22.48], [10.223, 9.12, 19.297], [1.354, 3.903, 22.67], [0.84, 0.536, 15.67], [3.103, 3.583, 24.488], [3.103, 5.021, 22.958], [8.351, 7.688, 24.059], [4.853, 2.438, 24.062], [3.104, 1.141, 24.432], [8.435, 1.492, 20.222], [1.348, 1.183, 22.482], [-0.062, 8.641, 17.257], [3.146, 1.579, 15.82], [6.602, 10.276, 22.964], [1.379, 1.377, 20.373], [10.101, 7.66, 20.633], [3.473, 9.373, 16.934], [8.352, 2.437, 24.066], [1.697, 8.084, 19.422], [1.36, 0.107, 18.798], [6.606, 1.143, 24.44], [10.172, 0.017, 20.848], [4.978, -0.017, 18.924], [1.222, 6.251, 20.262], [4.965, 2.732, 14.329], [6.428, 2.53, 20.273], [3.18, 6.79, 16.422], [1.332, 5.157, 18.632], [8.019, 7.136, 16.848], [8.456, 8.012, 18.874], [7.203, 1.634, 16.609], [4.34, 7.714, 18.795], [4.719, 7.554, 16.827], [1.251, 6.414, 15.027], [5.62, 5.553, 13.778], [10.176, 9.654, 15.758], [10.126, 4.238, 15.805], [9.985, 3.979, 18.19], [6.319, 8.631, 17.362], [5.831, 6.116, 16.602], [3.207, 3.98, 18.022], [2.989, 7.922, 11.74], [10.281, 2.44, 19.995], [5.127, 8.242, 15.153]]}, "run_times": ["melt and quench of 2 cells with the learned potential PET-MAD, 64 runs (164 atoms): 2,000 to 4,723 s each on 4 vCPUs (AMD EPYC, Intel Xeon).", "r²SCAN relaxation, 128 runs (164 atoms): 108 to 701 s each on 16 vCPUs (AMD EPYC, Intel Xeon).", "HSE06 single point, 4 runs (164 atoms): 412 to 460 s each on 16 vCPUs (AMD EPYC)."]}